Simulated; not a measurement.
{"molecule": "Cu(PF3)", "what": "The cross section and rate for the ionisation of (trifluorophosphine)copper by electrons, with its polarisability, in the gas", "formula": "CuF3P", "ligands": {"PF3": "trifluorophosphine"}, "about": "Each species is calculated as one molecule in vacuum, in its lowest form found. Molecules are chosen to fill series, and some have never been made.", "series": ["The ions of M(PF3), in the gas", "The ions of CuL (L neutral), in the gas"], "method": {"structure": "The lowest form found of the neutral, a doublet, from starts that the learned potential OrbMol-v2 proposed. It was relaxed in ωB97X-D3(BJ), in PySCF.", "cross_section": "The binary-encounter-Bethe (BEB) model of Kim and Rudd (Phys. Rev. A 50, 3954), a formula with no fitted constant, on the binding and kinetic energies of Hartree–Fock orbitals from PySCF 2.15.1. Those are in def2-TZVP. The level with the largest share (97%) of the orbital that ωB97X-D3(BJ)'s ion lacks is moved to ωB97M-V's vertical ionisation energy, as is any that lies above that, and the others keep Hartree–Fock's energies, which are often too deep. The rates depend strongly on those levels, so they're rougher than the peak. It's the total over all the ions that a collision gives, but leaves out excitation followed by autoionisation. Orbitals of like energies are listed together. Atoms beyond Ne have that basis uncontracted, and SBKJC core potentials, after Huo and Kim (Chem. Phys. Lett. 319, 576). Ionisation from those cores is left out.", "on_G₀W₀'s_levels": "The same sum, on ωB97X-D3(BJ)'s orbitals in that basis, with their binding energies from PySCF's G₀W₀ (density-fitted, by analytic continuation), and with no level moved. Each estimates a band of the photoelectron spectrum, without spin–orbit coupling, though beyond about 20 eV a real band often breaks up into satellites. Levels that DFT puts deeper than 40 eV only keep DFT's energies, and are marked so. A level's make-up is Löwdin's, in the free atoms' orbitals. Each spin has levels of its own, which only roughly stand for the ion's multiplets.", "dipole_and_polarisability": "ωB97M-V without its VV10 term, in PySCF, with all electrons in x2c-TZVPPall and diffuse functions. The polarisability is the electronic part alone, from the dipole in small static fields."}, "checks_against_measurements": ["On 1 measured peak cross section of a transition metal's compound, BEB on Hartree–Fock's levels is off by 0.30 Å² (2.0%), but that is too few to judge. BEB on G₀W₀'s levels is off by 9.7%.", "The rates, and the cross sections away from the peak, aren't checked.", "On 23 measured first photoelectron bands of transition metals' compounds (mostly closed shells), G₀W₀ is off by a mean of 0.25 eV (2.6%) and at most 0.7 eV, which passes the limit of 5% that was set beforehand. Their deeper levels aren't checked.", "On 16 measured polarisabilities (of hydrides, halides, three metallocenes and OsO4), ωB97M-V is off by a mean of 0.31 Å³ (3.6%), which passes the limit of 6% that was set beforehand, as do its trends. It had no case like this one, so this counts as unchecked."], "vertical_ionisation_energy_eV": {"ωB97M-V": 6.48, "PBE0-D3(BJ)": 6.65, "r²SCAN-D4": 6.92, "B2GP-PLYP-D3(BJ)": 6.6, "CCSD(T)": 6.55}, "Hartree–Fock_orbitals_[binding_eV,kinetic_eV,electrons]": [[5.7, 12.3, 1, "moved to the ionisation energy"], [12.7, 182.3, 2], [13.7, 252.2, 8], [15.7, 110.8, 2], [19.2, 90.9, 2], [19.6, 88.6, 4], [20.8, 82.0, 4], [22.0, 68.7, 2], [22.6, 75.6, 4], [26.1, 63.8, 2], [45.6, 104.6, 4], [47.1, 92.7, 2], [92.3, 137.2, 6], [141.0, 72.1, 2], [717.8, 1013.4, 6]], "BEB_cross_section_Å²": {"8 eV": 0.495, "10 eV": 1.07, "12 eV": 1.51, "15 eV": 2.07, "20 eV": 2.96, "30 eV": 4.9, "50 eV": 7.02, "70 eV": 7.88, "100 eV": 8.24, "200 eV": 7.58, "500 eV": 5.22, "1000 eV": 3.42}, "its_peak": {"eV": 108, "Å²": 8.25}, "BEB_rate_coefficient_for_Maxwellian_electrons_m³_per_s": {"kT = 2 eV": {"value": 1.1e-15, "with_the_methods'_highest_and_lowest_ionisation_energies": [8.1e-16, 1.1e-15]}, "kT = 3 eV": {"value": 4.4e-15, "with_the_methods'_highest_and_lowest_ionisation_energies": [3.5e-15, 4.4e-15]}, "kT = 5 eV": {"value": 1.6e-14, "with_the_methods'_highest_and_lowest_ionisation_energies": [1.4e-14, 1.6e-14]}, "kT = 10 eV": {"value": 5.9e-14, "with_the_methods'_highest_and_lowest_ionisation_energies": [5.4e-14, 5.9e-14]}}, "on_G₀W₀'s_levels": {"G₀W₀_levels_[binding_eV,kinetic_eV,electrons,make-up]": [[6.3, 19.8, 1, "76% Cu 4s"], [9.6, 225.9, 1, "82% Cu 3d"], [10.0, 241.4, 3, "92% Cu 3d"], [10.2, 255.0, 6, "99% Cu 3d"], [13.9, 72.0, 2, "34% F 2p, 21% P 3p"], [16.6, 93.0, 2, "100% F 2p"], [17.1, 89.3, 4, "97% F 2p"], [18.2, 82.2, 4, "98% F 2p"], [19.4, 63.6, 2, "74% F 2p"], [20.2, 76.5, 4, "83% F 2p"], [23.3, 64.1, 2, "58% F 2p, 24% P 3s"], [39.1, 105.3, 4, "88% F 2s"], [40.5, 90.3, 2, "75% F 2s"], [78.9, 137.1, 6, "100% Cu 3p", "DFT's"], [122.7, 72.0, 2, "100% Cu 3s", "DFT's"], [675.7, 1012.8, 6, "100% F 1s", "DFT's"]], "BEB_cross_section_Å²": {"8 eV": 0.447, "10 eV": 0.934, "12 eV": 1.56, "15 eV": 2.39, "20 eV": 3.76, "30 eV": 6.42, "50 eV": 9.06, "70 eV": 10.1, "100 eV": 10.5, "200 eV": 9.53, "500 eV": 6.51, "1000 eV": 4.25}, "its_peak": {"eV": 104, "Å²": 10.5}, "BEB_rate_coefficient_for_Maxwellian_electrons_m³_per_s": {"kT = 2 eV": 1.1e-15, "kT = 3 eV": 4.7e-15, "kT = 5 eV": 1.9e-14, "kT = 10 eV": 7.3e-14}, "agreement": "Its first level, at 6.33 eV, is 2% below ωB97M-V's vertical ionisation energy. Its peak is 27% above that on Hartree–Fock's levels, and its rate at kT = 3 eV is 5% above theirs."}, "in_ωB97M-V": {"dipole_moment_D": 1.84, "mean_polarisability_Å³": 11.5}, "atoms_in_ωB97X-D3(BJ)_Å": "Cu 0.000 0.000 0.000; F 2.612 1.359 -1.584; P 1.654 1.543 -0.365; F 2.718 1.784 0.752; F 1.221 3.022 -0.614", "run_times": ["ωB97X-D3(BJ) relaxations of a neutral species, with its vibrations, and its single points in four functionals and with spin–orbit coupling, and its ions at that structure, its Hartree–Fock orbitals and its dipole in small fields, in PySCF (5 atoms): 670 s on 4 vCPUs (AMD EPYC).", "ωB97X-D3(BJ) single points of a neutral and its cation, with the neutral's Hartree–Fock orbitals and G0W0 levels, in PySCF (5 atoms): 78 s on 4 vCPUs (AMD EPYC)."]}